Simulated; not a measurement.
{"formula": "CoNi", "space_group": "Pmmn", "property": "orbital make-up of the electronic states", "method": {"name": "r²SCAN, with Löwdin's projections of the states", "program": "our DFT code", "known_error": "In our tests on 61 crystals, our DFT code and VASP agreed within 0.05 eV on a centre and 1 point on a share nine times in ten, but another choice of orbitals often changes a share by 10 to 60% of itself, and typically moves a centre by 0.1 eV, or by 0.3 for an early metal's d and 0.7 for a metal's p."}, "notes": ["Our DFT code projects the states on free atoms' orbitals, made orthogonal by Löwdin's method, and our own script averages over energy, so counts and shares are approximate.", "A shell's centre is the mean energy of the middle 80% of its filled states, over all its element's atoms, and its marks are the means around their 10% and 90% points. Its count includes its share of the bonds, so a formally empty shell has one too.", "Energies are from the Fermi level, and states are counted down to −12 eV. A shell may have gaps between its marks, so its centre is a mean and needn't be a level. Weight in a distant band can pull a mark far out, and the centre too.", "Densities of states are of both spins, and are converged to about 5%, except beside narrow peaks and in dips. Those at the Fermi level are averaged over about 0.1 eV, so beside a steep edge they take in its tail.", "The rest of the states lies in shells that aren't named, such as most elements' outer s, or in no orbital, as between the atoms. Most metals' empty p shells aren't projected on, so their neighbours' counts and shares take in part of that weight.", "The remaining notes are on the crystal's structure and ground state.", "r²SCAN puts the magnetic metals Cr, Fe and Co too low in energy beside many of their compounds, so one that has been made can seem unstable, most of all where that element is among its competing phases.", "r²SCAN can give a metal moments that are too large, or that the real one lacks, and can choose the wrong order."], "values": {"filled_shells": {"Co 3d": {"electrons_per_atom": 7.7, "centre_eV": -2.99, "lower_mark_eV": -5.1, "upper_mark_eV": -1.0}, "Ni 3d": {"electrons_per_atom": 8.8, "centre_eV": -2.45, "lower_mark_eV": -4.5, "upper_mark_eV": -0.9}}, "states_at_the_fermi_level_per_eV_per_atom": 0.63, "mean_states_per_eV_per_atom_in_ranges_from_the_fermi_level": {"−1.5 to 0 eV": 1.35, "−0.3 to 0 eV": 0.7, "0 to 0.3 eV": 0.69, "0 to 1.5 eV": 0.98}, "shares_at_the_fermi_level_percent": {"Ni 3d": 45, "Co 3d": 40, "the rest": 15}, "states_at_the_fermi_level_per_eV_per_atom_of_its_element": {"Co 3d": 0.51, "Ni 3d": 0.56}}, "structure": {"origin_choice": 2, "cell": {"a": 4.008, "b": 7.489, "c": 4.233}, "sites": [["Co", "2a", 0.25, 0.25, 0.0762], ["Co", "4e", 0.25, 0.081, 0.5758], ["Ni", "2b", 0.25, 0.75, 0.5795], ["Ni", "4e", 0.25, 0.583, 0.0759]], "relaxed_in": "r²SCAN", "starting_structure": "a calculated one from the Alexandria database"}, "ground_state": {"method": "r²SCAN", "program": "our DFT code", "energy_above_hull_meV_per_atom": 13, "magnetic_order": "ferromagnetic"}, "notes_on_the_results": {"notes": ["Within 1.5 eV of the Fermi level the density of states, per eV and atom and averaged over about 0.1 eV, is highest (3.22) at the lower end of that range. Within 1.5 eV of the Fermi level it is lowest (0.35) at the upper end of that range.", "The remaining notes are on the crystal's structure and ground state.", "The crystal lies 13 meV per atom above another structure of this formula, one from our own calculations in space group Pmma."]}, "run_times": {"this_property": ["Our DFT code, r²SCAN single point with density of states (12 atoms, 405 k-points, 2,304-point k-mesh for the density of states, spin-polarised): 2.4 min on 16 vCPUs (Intel Xeon)."]}}